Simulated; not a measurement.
{"formula": "Pb2Mn(HF2)F8", "space_group": "P-1", "property": "effective masses", "method": {"name": "r²SCAN+U without spin–orbit coupling or phonons, as the bare bands' conductivity masses, averaged over each edge's carriers at 300 K", "program": "The DFT code and BoltzTraP2 26.3.1", "known_error": "Our tests don't cover masses that fail their checks, or that are from a gap under 0.1 eV."}, "notes": ["These masses can depend strongly on the U, and with the same U two codes differed by a quarter in one of our tests. Real carriers in such a crystal may hop as small polarons, which are left out.", "The remaining notes are on the crystal's structure and ground state.", "In our tests on five chlorides and bromides, the gap in r²SCAN with a U was up to 1.5 eV too narrow. We have tested no fluoride, whose gap may be several eV too narrow.", "r²SCAN+U can choose the wrong magnetic order, or give one to a crystal that really has none."], "caution": "Some of these results are doubtful; see the notes after them.", "structure": {"cell": {"a": 4.532, "b": 4.704, "c": 8.431, "alpha": 87.79, "beta": 75.75, "gamma": 85.45}, "sites": [["Pb", "2i", 0.3523, 0.4989, 0.2924], ["Mn", "1a", 0, 0, 0], ["H", "1f", 0.5, 0, 0.5], ["F", "2i", 0.0754, 0.1433, 0.1803], ["F", "2i", 0.1857, 0.2789, 0.8697], ["F", "2i", 0.2211, 0.5132, 0.578], ["F", "2i", 0.3485, 0.7688, 0.9689], ["F", "2i", 0.4031, 0.0179, 0.3878]], "relaxed_in": "r²SCAN+U (U = 1.7 eV on Mn)", "starting_structure": "a calculated one from the Open Quantum Materials Database"}, "values": {"electron_mass_mₑ": null, "hole_mass_mₑ": null}, "ground_state": {"method": "r²SCAN+U", "program": "dft", "energy_above_hull_meV_per_atom": 86, "magnetic_order": "antiferromagnetic"}, "notes_on_the_results": {"notes": ["Carrier masses, by BoltzTraP2 on the DFT code's bands in r²SCAN+U without spin–orbit coupling, whose gap is 0.08 eV. They are averaged over the carriers in all of a band edge's valleys at 300 K, with one relaxation time. The figures in these notes are only a guide, and aren't given as values.", "Electrons: 1.89 mₑ at 8° from [111], 6.99 at 13° from [1−10] and 13.0 at 16° from [11−1], with a harmonic mean of 4.01. Their density-of-states mass, with all bands and valleys, is 5.78 mₑ. At the edge's own wavevector, the next band of its spin lies 2.95 eV higher. Among the states within 0.1 eV of the edge, that vertical distance falls to about 2.83 eV.", "Holes: 1.58 mₑ at 12° from the normal to the ab plane, 1.93 at 20° from a and 5.27 at 23° from the normal to the ac plane, with a harmonic mean of 2.23. Their density-of-states mass, with all bands and valleys, is 2.46 mₑ. At the edge's own wavevector, the next band of its spin lies 0.28 eV lower. Among the states within 0.1 eV of the edge, that vertical distance falls to about 0.08 eV.", "The magnetic cell is twice as large as the crystal's primitive cell. That folds the bands, so the next band can be the same one, brought from another wavevector.", "With a gap under 0.1 eV the masses are unsure, since a slight error in the levels could close it, or change a light mass greatly.", "The remaining notes are on the crystal's structure and ground state.", "Started from a learned potential's guess instead, DFT relaxes the crystal into another form, with space group P-1 and 12.75 Å³ per atom, which is 11 meV per atom lower, and which the energy above the hull doesn't count."]}, "run_times": {"this_property": ["r²SCAN+U single point with band energies, 6 runs (28 atoms, 264 k-points, spin-polarised): from 73 s (bands at 82 k-points) to 5.0 min (bands at 320 k-points) on 16 vCPUs (Intel Xeon), summing to 14 min.", "BoltzTraP2, band interpolation and Boltzmann transport (28 atoms, 8 bands, 588 irreducible k-points): 9 s on 4 vCPUs (AMD EPYC).", "Together these used 3.9 vCPU-hours."]}}